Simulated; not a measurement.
{"formula": "AcCo4O8", "space_group": "C2/m", "property": "orbital make-up of the electronic states", "method": {"name": "r²SCAN+U (U = 2.3 eV on Co), with Löwdin's projections of the states", "program": "our DFT code", "known_error": "In our tests on eleven compounds of Cr to Ni, VASP's U, which acts on other orbitals than our DFT code's, gave the d states 1 to 9 points more of the valence edge, in one made the lowest empty state another band's, and moved the d states' centre up by up to 0.4 eV and the anion's p down by up to 0.6 in the five where those were compared, while another choice of orbitals often changes a share by 10 to 60% of itself."}, "notes": ["Our DFT code projects the states on free atoms' orbitals, made orthogonal by Löwdin's method, and our own script averages over energy, so counts and shares are approximate.", "A shell's centre is the mean energy of the middle 80% of its filled states, over all its element's atoms, and its marks are the means around their 10% and 90% points. Its count includes its share of the bonds, so a formally empty shell has one too.", "What a shell has below the lowest energy that is counted, as in the 2s bands of N, O and F, is left out, so its count can be short.", "Energies are from the valence-band top, and states are counted down to −12 eV. A shell may have gaps between its marks, so its centre is a mean and needn't be a level. Weight in a distant band can pull a mark far out, and the centre too.", "The U lowers the filled states of the shell that it acts on and raises the empty ones, so these figures depend on its size.", "The shares of the highest filled and the lowest empty state are means over any states that are degenerate with them. Those within 0.3 eV can differ, since a flatter band nearby can outweigh that state.", "The rest of the states lies in shells that aren't named, such as most elements' outer s, or in no orbital, as between the atoms. Most metals' empty p shells aren't projected on, so their neighbours' counts and shares take in part of that weight.", "The d shell of Ac is wide enough to take in part of the neighbours' states, so its weight in the filled states can be too high.", "The f shell of Ac is empty in the free atom, so its count is mixed in from other states, and its weight in the filled states depends much on the projection.", "The values leave out spin–orbit coupling.", "The remaining notes are on the crystal's structure and ground state.", "In our tests on oxides, the gap in r²SCAN with a U missed measured ones by 0.5 eV on average, and was about as often too wide as too narrow.", "r²SCAN+U can choose the wrong magnetic order, or give one to a crystal that really has none.", "With a U, an order of the d orbitals can distort a crystal far more than it really does."], "caution": "The crystal's structure or ground state is in some doubt; see the notes after the results.", "structure": {"cell": {"a": 9.729, "b": 5.634, "c": 6.759, "beta": 119.94}, "sites": [["Co", "2a", 0, 0, 0], ["Co", "2b", 0, 0.5, 0], ["Co", "4e", 0.25, 0.25, 0], ["Ac", "2c", 0, 0, 0.5], ["O", "4i", 0.2208, 0, 0.1645], ["O", "4i", 0.2747, 0, 0.8298], ["O", "8j", 0.0233, 0.2478, 0.8299]], "relaxed_in": "r²SCAN+U (U = 2.3 eV on Co)", "starting_structure": "a guess, made by putting other elements into another crystal's structure, and relaxing or resizing it with learned potentials"}, "values": {"filled_shells": {"Co 3d": {"electrons_per_atom": 7.1, "centre_eV": -2.48, "lower_mark_eV": -5.6, "upper_mark_eV": -0.5}, "Ac 6d": {"electrons_per_atom": 0.9, "centre_eV": -3.95, "lower_mark_eV": -6.0, "upper_mark_eV": -1.3}, "Ac 5f": {"electrons_per_atom": 0.4, "centre_eV": -3.14, "lower_mark_eV": -5.6, "upper_mark_eV": -0.9}, "O 2p": {"electrons_per_atom": 4.9, "centre_eV": -3.35, "lower_mark_eV": -5.7, "upper_mark_eV": -0.8}}, "shares_within_0.3_eV_of_the_valence_band_top_percent": {"Co 3d": 56, "O 2p": 41, "Ac 6d": 1, "the rest": 2}, "shares_within_0.3_eV_of_the_conduction_band_bottom_percent": {"Co 3d": 79, "O 2p": 19, "Ac 6d": 1, "the rest": 2}, "shares_of_the_highest_filled_state_percent": {"Co 3d": 54, "O 2p": 43, "the rest": 2}, "shares_of_the_lowest_empty_state_percent": {"Co 3d": 86, "O 2p": 11, "Ac 6d": 1, "the rest": 3}}, "ground_state": {"method": "r²SCAN+U", "program": "our DFT code", "energy_above_hull_meV_per_atom": 36, "magnetic_order": "antiferromagnetic", "kind_of_order_is_decided_in_this_method": false}, "notes_on_the_results": {"notes": ["The remaining notes are on the crystal's structure and ground state.", "The crystal's relaxation began in space group R-3m with 13 atoms in the primitive cell, and didn't keep that symmetry.", "The magnetic order is undecided, since the lowest states are too close to rank with confidence.", "The electrons with a U may settle in several states, and this is the lowest that a search found in this cell."]}, "run_times": {"this_property": ["Our DFT code, r²SCAN+U single point with density of states (26 atoms, 75 k-points, 720-point k-mesh for the density of states, spin-polarised): 7.3 min on 16 vCPUs (Intel Xeon)."]}}